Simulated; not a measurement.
{"formula": "CuGa3As2Se2", "space_group": "P-4m2", "property": "Seebeck coefficient against doping and temperature", "of": {"carriers": "holes"}, "method": {"name": "Boltzmann equation at a constant relaxation time, on r²SCAN's bands with spin–orbit coupling", "program": "The DFT code and BoltzTraP2 26.3.1", "known_error": "In our tests on 18 doped crystals with gaps under 1 eV in r²SCAN, it missed 76 measured coefficients by 24 μV/K in the median, and nine in ten by under 100. Our checks add no k-points between the lines that a note describes, so a value can occasionally be off by several times what they show, above all where many bands cross near an edge, as in a supercell."}, "notes": ["The undoped values hang on the gap, and the coefficient above all on the assumption that electrons and holes have the same relaxation time. At 300 K they hold only for a perfect crystal, since a real one's defects can outnumber so few carriers.", "Each mass is that of one parabolic band with as many holes and the same conductivity or Seebeck coefficient. Those are of the holes alone, and count the undoped crystal's own among them.", "The values without an axis are for grains of all orientations side by side.", "While one sign of carrier conducts, the coefficient depends on how the relaxation time changes with energy, and not on its length. The second set of values has scattering in proportion to the density of states, which in doped crystals missed measurements by more, nearly always falling short, and sometimes had the wrong sign.", "Doping only moves the Fermi level in the static crystal's bands, which is crude at 10²¹ per cm³. Phonon drag and polarons are left out, and whether the crystal can be so doped or so heated isn't calculated.", "The remaining notes are on the crystal's structure and ground state.", "r²SCAN puts Cu's and Ag's filled d levels too high, so such a compound's gap is typically 0.6 to 1.1 eV too narrow, and can close."], "caution": "Some of these results are doubtful; see the notes after them.", "structure": {"cell": {"a": 3.976, "c": 11.282}, "sites": [["Cu", "1a", 0, 0, 0], ["Ga", "1d", 0, 0, 0.5], ["Ga", "2f", 0.5, 0.5, 0.2484], ["As", "2g", 0, 0.5, 0.3737], ["Se", "2g", 0, 0.5, 0.8801]], "relaxed_in": "r²SCAN", "starting_structure": "a calculated one, made by putting other elements into a structure from the Materials Project or the Crystallography Open Database and relaxing it with the learned potential PET-OMat"}, "values": {"net_doping_per_cm3": [1e+18, 1e+19, 1e+20, 1e+21], "seebeck_coefficient_microvolt_per_K": {"300 K": [506, 319, 158, 59], "600 K": [-78, 390, 257, 110], "900 K": [-133, 51, 303, 146]}, "seebeck_coefficient_with_scattering_by_density_of_states_microvolt_per_K": {"300 K": [238, 177, 72, 24], "600 K": [-226, -286, 97, 53], "900 K": [-120, -176, -180, 68]}, "seebeck_coefficient_by_axis_microvolt_per_K": {"a": {"300 K": [506, 320, 160, 65], "600 K": [-51, 403, 264, 116], "900 K": [-115, 89, 312, 150]}, "c": {"300 K": [506, 317, 148, 27], "600 K": [-150, 340, 229, 76], "900 K": [-175, -62, 260, 118]}}, "conductivity_over_relaxation_time_1e18_per_ohm_m_s": {"300 K": [0.043, 0.42, 3.9, 26], "600 K": [0.19, 0.35, 3.2, 24], "900 K": [1.0, 0.74, 2.7, 23]}, "conductivity_over_relaxation_time_by_axis_1e18_per_ohm_m_s": {"a": {"300 K": [0.05, 0.49, 4.5, 33], "600 K": [0.2, 0.42, 3.8, 31], "900 K": [1.1, 0.83, 3.4, 29]}, "c": {"300 K": [0.028, 0.28, 2.5, 12], "600 K": [0.15, 0.22, 1.8, 11], "900 K": [0.87, 0.55, 1.4, 9.5]}}, "undoped_seebeck_coefficient_microvolt_per_K": {"300 K": -362, "600 K": -179, "900 K": -145}, "undoped_seebeck_coefficient_with_scattering_by_density_of_states_microvolt_per_K": {"300 K": -411, "600 K": -181, "900 K": -113}, "undoped_seebeck_coefficient_by_axis_microvolt_per_K": {"a": {"300 K": -350, "600 K": -167, "900 K": -130}, "c": {"300 K": -392, "600 K": -210, "900 K": -180}}, "undoped_conductivity_over_relaxation_time_1e18_per_ohm_m_s": {"300 K": 0.0072, "600 K": 0.27, "900 K": 1.1}, "undoped_conductivity_over_relaxation_time_by_axis_1e18_per_ohm_m_s": {"a": {"300 K": 0.0077, "600 K": 0.29, "900 K": 1.1}, "c": {"300 K": 0.0063, "600 K": 0.24, "900 K": 0.95}}, "undoped_carriers_of_each_sign_per_cm3": {"300 K": 1.4e+16, "600 K": 7.2e+17, "900 K": 4e+18}, "fermi_level_below_the_valence_band_top_eV": {"300 K": [-0.07, -0.01, 0.07, 0.21], "600 K": [-0.21, -0.11, 0.02, 0.2], "900 K": [-0.3, -0.23, -0.05, 0.17]}, "conductivity_mass_in_electron_masses": {"300 K": [0.66, 0.67, 0.73, 1.1], "600 K": [0.85, 0.85, 0.89, 1.2], "900 K": [1.0, 1.0, 1.0, 1.2]}, "seebeck_mass_in_electron_masses": {"300 K": [1.1, 1.2, 1.4, 2.0], "600 K": [1.6, 1.6, 1.7, 2.0], "900 K": [1.8, 1.8, 1.8, 2.0]}, "highest_power_factor_over_relaxation_time_1e10_W_per_m_K2_s": {"300 K": 11, "600 K": 30, "900 K": 48}, "doping_at_that_power_factor_per_cm3": {"300 K": 3e+20, "600 K": 6e+20, "900 K": 9e+20}, "seebeck_coefficient_at_that_power_factor_microvolt_per_K": {"300 K": 98, "600 K": 135, "900 K": 153}, "with_a_coefficient_of_at_least_100_microvolt_per_K": {"highest_power_factor_over_relaxation_time_1e10_W_per_m_K2_s": {"300 K": 11}, "doping_at_that_power_factor_per_cm3": {"300 K": 3e+20}, "seebeck_coefficient_at_that_power_factor_microvolt_per_K": {"300 K": 100}}, "gap_of_these_bands_eV": 0.26}, "ground_state": {"method": "r²SCAN", "program": "dft", "energy_above_hull_meV_per_atom": 9, "magnetic_order": "none"}, "notes_on_the_results": {"notes": ["The undoped crystal's own electrons and holes change the coefficient by 10 μV/K or more up to 10¹⁹ per cm³ at 600 K and up to 10²⁰ at 900 K, and the second set's often at heavier doping and lower temperature too. Those values, of which some even have their sign reversed, hang on the gap, and on giving electrons and holes the same relaxation time. r²SCAN usually makes a gap too narrow. HSE06 gives these bands a gap of 0.91 eV.", "The bands have a gap of 0.26 eV, against a gap of 0.30 eV without spin–orbit coupling.", "Within 0.3 eV of their top, the valence bands have maxima at Γ (one valley), at Γ (one valley, 0.05 eV lower) and at Γ (one valley, 0.26 eV lower).", "The sums count the calculated bands' states within 1.2 eV of the band edges, with BoltzTraP2's limit on the Fermi function's argument (fd._FD_XMAX) set to 60. For the second set, our script finds the mean squared velocity at each energy in bins of 0.005 meV, on up to eight randomly shifted k-meshes.", "BoltzTraP2 interpolated the bands from 496 k-points that symmetry leaves distinct, and misses further points near the edges by about 1 meV. The crystal's lattice planes lie up to 11.3 Å apart, so each k-point near a band edge was put on a line of 16 across the zone, at right angles to those planes. As a check, the sums were repeated with lines of half as many, and with a Fourier series that is smoother from one line to the next, and on a coarser mesh of the interpolated bands, each time with other random shifts. That changes the given tables of Seebeck coefficients and conductivities by 3% or less, with a coefficient's size taken as at least 86 μV/K and at most 500.", "The highest power factor is sought among the dopings of 10¹⁷ to 10²¹ per cm³ that give the coefficient the carriers' own sign, and leave the Fermi level within 0.5 eV of the gap. At 300 K its coefficient is under 100 μV/K in size, so the carriers' own conduction of heat would leave a poor thermoelectric."]}, "run_times": {"this_property": ["r²SCAN+SOC single point with band energies, 4 runs (8 atoms, 100 k-points): from 12 s (bands at 12 k-points) to 27 s (bands at 81 k-points) on 16 vCPUs (AMD EPYC), summing to 79 s.", "r²SCAN+SOC single point with band energies, 2 runs (8 atoms, 100 k-points, bands at 185 k-points): 4.4 to 5.5 min each on 4 vCPUs (Intel Xeon).", "BoltzTraP2, band interpolation and Boltzmann transport, 4 runs (8 atoms, 10 bands): from 20 s (292 irreducible k-points) to 42 s (496 irreducible k-points) on 4 vCPUs (AMD EPYC), summing to 1.9 min.", "BoltzTraP2, band interpolation and search for valleys (8 atoms, 10 bands, 132 irreducible k-points): 8 s on 4 vCPUs (AMD EPYC).", "Together these used 68 vCPU-minutes."]}}